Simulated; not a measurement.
{"formula": "MoIr", "space_group": "Pmma", "property": "electron–phonon coupling and superconductivity", "method": {"name": "Harmonic phonons and their coupling to the electrons by linear response in r²SCAN, without spin–orbit coupling, and then the isotropic Eliashberg equations, with an assumed μ* of 0.13, the conventional value (arXiv:cond-mat/9604124), which we take at the phonons' root mean square energy", "program": "dft", "known_error": "In our tests on 39 superconductors it gave 0.3 to 5.5 times the measured transition temperature, and typically 1.3 times, on 20 its λ was typically 1.5 times the value inferred from experiment, and a few metals that hardly superconduct, or don't, got transitions of up to 12 K."}, "notes": ["The mesh of phonons stands for a supercell 11 Å wide. The electrons' smearing of 0.4 eV, with which the phonons were calculated, can hide a weak charge-density wave. For the sums over the Fermi surface, the phonons and their coupling were interpolated onto a much denser mesh.", "With an eighth of the points on the mesh for the Fermi surface, λ comes out within 1%, and the transition within 0.1 K. The full mesh's density of states is within 3% of the converged one. The phonons' own mesh wasn't refined. At q = (0.5, 0, 0), q = (0.5, 0, 0.5), q = (0.5, 0.5, 0) and q = (0.5, 0.5, 0.5) in the reciprocal axes of the cell that is given, where a distortion would double the primitive cell, the phonons are merely interpolated, so an instability there could be missed.", "Spin–orbit coupling is left out, which may matter with Ir.", "Our own script gets the gap at 0 K, which is Δ and not 2Δ, from the isotropic transition by Mitrović's fit, the coherence length from that gap, and the penetration depth from λ and the plasma energy, as means over directions for a crystal without defects."], "values": {"electron_phonon_coupling_lambda": 0.54, "lambda_by_the_element_that_moves": {"Mo": 0.3, "Ir": 0.24}, "three_lowest_branches_share_of_lambda_percent": 24, "most_strongly_coupled_share_of_the_zone_that_gives_half_of_lambda_percent": 39, "superconducting_temperature_K": 2.2, "superconducting_temperature_at_other_mu_star_K": {"0.10": 3.5, "0.16": 1.2}, "superconducting_temperature_anisotropic_K": 2.9, "superconducting_temperature_by_mcmillans_formula_K": 2.4, "superconducting_temperature_by_allen_and_dynes_formula_K": 2.4, "superconducting_gap_meV": 0.33, "gap_spread_percent": 90, "london_penetration_depth_nm": 35, "coherence_length_nm": 270, "sommerfeld_coefficient_with_phonon_enhancement_mJ_per_K2_per_mol_of_formula_units": 4.7, "states_of_both_spins_at_fermi_level_per_eV_per_atom": 0.65, "plasma_energy_eV": 7.0, "root_mean_square_fermi_speed_1e6_m_per_s": 0.65, "coupling_weighted_logarithmic_mean_phonon_energy_meV": 20, "coupling_weighted_root_mean_square_phonon_energy_meV": 21, "lambda_times_mean_square_phonon_energy_meV2": 240, "phonon_energy_below_which_half_of_lambda_lies_meV": 21, "highest_phonon_energy_meV": 33}, "measured": ["Measured: superconducting temperature 8.8 K (atomically ordered)."], "structure": {"cell": {"a": 4.43, "b": 2.76, "c": 4.819}, "sites": [["Mo", "2e", 0.25, 0, 0.1707], ["Ir", "2f", 0.25, 0.5, 0.6756]], "relaxed_in": "r²SCAN", "starting_structure": "a measured one from the Crystallography Open Database"}, "ground_state": {"method": "r²SCAN", "program": "dft", "energy_above_hull_meV_per_atom": 0, "magnetic_order": "none"}, "notes_on_the_results": {"notes": ["The anisotropic transition temperature is from equations that let the gap vary over the Fermi surface, and follow the density of states away from the Fermi level. At a quarter of that temperature, the middle 90% of the states at the Fermi level have gaps of 0.23 to 0.58 meV, a spread of 90% of their mean."]}, "run_times": {"this_property": ["r²SCAN single point (4 atoms, 160 k-points): 5 s on 4 vCPUs (AMD EPYC).", "r²SCAN relaxation (4 atoms, 648 k-points, 4 steps): 10 s on 4 vCPUs (AMD EPYC).", "r²SCAN relaxation (4 atoms, 3,520 k-points, 4 steps): 18 s on 16 vCPUs (AMD EPYC).", "r²SCAN DFPT electron–phonon coupling with its ground state, Boltzmann resistivity and Eliashberg equations (4 atoms, 648 k-points, 24-point q-mesh, 12,288-point fine k- and q-mesh): 22 min on 60 vCPUs (Intel Xeon).", "Together these used 23 vCPU-hours."]}}